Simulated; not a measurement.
{"material": "amorphous SiO₂/largely crystalline HfO₂ with an oxide layer of 50% Ba and 50% Mg, at 10.9×10¹⁴ cations/cm²", "family": "thinner and thicker dipole layers between amorphous silica and largely crystalline hafnia", "design": {"dopant": "Ba", "codopant": "Mg", "share": 50, "cations": 12}, "added_cations_1e14_per_cm2": {"Ba": 5.44, "Mg": 5.44}, "method": "Learned potentials made this structure. NEP89 quenched the two films, and PET-MAD relaxed them, and then, with every mass set to 25 u, melted the middle of the stack at 5000 K, held it at 3200 K for 4.5 ps, cooled it to 1400 K in 9 ps and then to 100 K, and relaxed it. r²SCAN at 500 eV (PAW, Γ point, dipole correction) then relaxed it for up to 12 steps, towards 0.12 eV/Å. Atoms tagged 0 stayed where the potentials put them, and those tagged 2 moved as one body. The undoped stacks' and crystalline oxides' values were calculated beforehand in the DFT code, with the same PAW files. A threshold shift is the vacuum step of a blank, which is the same stack with a layer of HfO₂, less this stack's. The blank's layer has as many cations as this one. What HSE06 adds to the blank is taken from a blank with eight. No cell was tested for whether bonds still join the silica to the hafnia.", "check_against_measurements": "At this dose the method failed its check. With La, Al and Y, mean shifts from the blank were 0.37 V off, where predicting no shift gives 0.29, though the three came out in the measured order. From the stack with no layer, which wasn't the check's zero, they were 0.20 V off. The measured values were interpolated or scaled from other doses, and the other elements and quantities are unchecked at this one. No measured shift was compared for Ba. Measured with Mg alone, in other stacks: −0.2 V (Ritzenthaler et al., ICICDT 2015) and −0.5 V (Sato et al., VLSI Symposium 2008), both at unknown doses.", "limits": "There is no silicon channel, gate metal or fixed charge, and the layer was put at the interface by hand. The potentials have no explicit long-range electrostatics. PET-MAD's energies favour large dipoles more than r²SCAN's do, so it probably exaggerates differences between layers. The slab's free faces can set its gap. The melt's height is fixed by an assumed volume for each oxide, which the added thickness mostly repeats.", "note": "This is one small glass. Its step scatters from glass to glass by 0.6 to 1.2 V, depending on the layer, so only the mean of many is a prediction. A state's shares are as the DFT code divides it among the atoms, and another division would give other shares.", "zero_of_the_shifts": "The blank only adds HfO₂ to HfO₂, which should shift nothing, yet its vacuum step lies 0.41 ± 0.05 V from that of the stack with no layer, for an unknown cause. So the zero of these shifts is unsure by about that much, and those from the blank were mostly more negative than the measured ones.", "threshold_shift_of_all_cells_V": {"mean": -1.386, "standard_error": 0.094, "cells": 127, "mean_from_the_stack_with_no_layer": -0.976}, "r2SCAN": {"vacuum_step_hafnia_less_silica_eV": -1.089, "slab_gap_eV": 3.986, "highest_filled_state_shares": {"O": 0.94, "Si": 0.0, "Hf": 0.02, "Mg": 0.02, "Ba": 0.02}, "lowest_empty_state_shares": {"O": 0.6, "Si": 0.07, "Hf": 0.13, "Mg": 0.08, "Ba": 0.12}, "threshold_shift_V": -0.856, "largest_force_left_eV_per_angstrom": 0.083, "dopants": {"Ba": {"effective_coordination_number": 5.5, "oxygen_bond_angstrom": 2.703, "share_of_its_oxygens_on_Si": 0.52, "share_of_its_oxygens_on_Hf": 0.48}, "Mg": {"effective_coordination_number": 4.41, "oxygen_bond_angstrom": 2.012, "share_of_its_oxygens_on_Si": 0.42, "share_of_its_oxygens_on_Hf": 0.54}}, "Si_O_Si_bridges": 42, "oxygens_on_one_Si": 12, "O_O_bonds": 0}, "structure_from_the_learned_potentials": {"cell_angstrom": [10.5, 10.5, 30.0], "elements": "O O O O O Si Si O O O O O O O Si O O Si O O O Si Si Si Si O O Si O O O Si O Si O O O O O O O Si O O O Si O Si O O Si Si O O Si O Si O O Si Si O O O Si O Si O O Si O Si Hf Hf Hf Hf Hf O O O O Hf O O Hf O Hf Hf Hf O O O O Hf O Hf O O O O O O O O O O O O O O O Hf Hf O Hf O Hf O O O Hf O Hf O O O O Hf O Hf O Hf Hf Hf O O O O O O O O O Hf Mg Ba Ba O O Ba O Ba Mg O O O O Mg O O Mg Mg Mg O Ba O Ba O", "tags": "111011110011111000011110100010110000011011011000010000010010110001100001212121212122212122111222111222212211211212212212111122111111212212212211111111111111111111111111", "positions_angstrom": [[1.31, 7.718, 12.48], [2.749, 9.295, 10.672], [2.056, 4.489, 9.987], [6.349, 4.383, 5.714], [6.759, 9.116, 9.013], [2.55, 5.22, 16.359], [1.574, 3.886, 11.416], [5.213, 5.03, 11.202], [3.03, 7.819, 6.067], [0.044, 4.913, 8.445], [7.643, 0.98, 10.059], [9.408, 3.129, 13.986], [3.465, 8.979, 13.317], [7.863, 5.68, 11.477], [2.274, 9.013, 12.253], [4.617, 9.996, 6.235], [5.6, 1.878, 5.721], [1.66, 4.864, 8.501], [2.139, 3.711, 7.469], [2.047, 3.929, 17.317], [7.131, 9.441, 11.65], [7.871, 2.562, 10.399], [2.63, 9.728, 9.106], [7.954, 4.515, 5.979], [6.678, 5.285, 10.468], [3.749, 8.804, 8.416], [10.024, 2.492, 7.4], [2.183, 3.877, 5.848], [6.874, 3.719, 9.879], [4.959, 3.397, 7.794], [0.3, 0.271, 9.929], [8.716, 1.929, 13.181], [3.728, 3.622, 5.418], [8.817, 10.15, 6.115], [9.662, 0.844, 5.383], [1.021, 2.878, 5.253], [1.15, 9.013, 8.413], [5.178, 2.758, 12.708], [6.516, 6.43, 9.295], [2.187, 6.271, 7.906], [0.508, 4.814, 12.187], [4.489, 3.604, 11.559], [5.723, 0.973, 8.193], [9.085, 8.999, 9.972], [3.165, 0.821, 8.785], [6.803, 7.678, 8.266], [1.872, 5.429, 5.439], [10.202, 9.527, 8.897], [5.679, 7.827, 7.097], [4.367, 2.578, 10.24], [5.149, 3.364, 6.166], [10.038, 2.383, 5.772], [9.385, 9.998, 7.616], [8.171, 4.303, 7.594], [5.798, 0.552, 6.611], [1.162, 2.33, 11.332], [9.48, 3.697, 8.342], [8.848, 3.365, 5.232], [9.625, 0.891, 12.295], [4.233, 8.568, 6.902], [7.6, 9.824, 10.194], [9.299, 3.018, 9.783], [7.244, 10.468, 6.232], [8.555, 5.945, 5.462], [9.135, 7.288, 6.181], [3.996, 4.863, 15.778], [4.486, 1.968, 8.733], [8.223, 7.359, 7.54], [0.26, 7.228, 6.359], [1.817, 6.752, 6.395], [8.934, 8.699, 5.38], [0.513, 0.856, 11.435], [0.992, 1.318, 24.331], [5.356, 4.834, 20.629], [3.587, 3.069, 23.246], [10.435, 8.511, 20.597], [8.835, 6.569, 23.223], [3.78, 3.105, 21.06], [2.47, 4.817, 22.951], [6.241, 0.901, 18.783], [7.716, 4.82, 22.938], [2.642, 3.444, 19.253], [4.958, 3.073, 24.72], [7.4, 10.063, 24.756], [6.252, 1.317, 24.342], [0.96, 10.35, 20.34], [3.588, 6.57, 23.244], [7.269, 2.875, 18.496], [8.833, 10.068, 23.222], [2.144, 3.066, 24.768], [9.079, 4.495, 18.989], [1.606, 5.118, 19.934], [4.096, 8.366, 19.083], [6.252, 4.818, 24.34], [10.202, 3.068, 24.698], [0.996, 4.816, 24.333], [8.115, 9.018, 15.534], [6.568, 6.484, 20.856], [1.503, 8.035, 19.521], [4.997, 1.325, 22.761], [4.998, 8.319, 22.76], [7.401, 6.569, 24.754], [2.143, 6.569, 24.76], [3.793, 10.112, 21.094], [7.716, 8.318, 22.936], [10.244, 1.322, 22.742], [8.756, 1.273, 19.149], [9.126, 3.052, 21.216], [10.245, 8.322, 22.743], [6.28, 2.971, 20.447], [9.006, 10.048, 21.133], [6.254, 8.316, 24.338], [7.996, 6.486, 19.193], [7.4, 3.07, 24.756], [0.996, 8.32, 24.331], [3.968, 6.58, 21.12], [3.585, 10.072, 23.243], [4.956, 10.072, 24.715], [6.102, 6.46, 16.229], [2.142, 10.069, 24.764], [2.676, 9.825, 19.287], [1.446, 5.565, 15.189], [5.05, 1.298, 20.592], [6.32, 10.045, 20.935], [10.203, 6.57, 24.698], [4.956, 6.57, 24.72], [0.857, 2.726, 19.894], [5.327, 8.174, 20.651], [5.447, 0.325, 15.834], [7.857, 7.086, 15.762], [6.649, 5.015, 18.792], [10.301, 4.591, 20.539], [8.834, 3.069, 23.223], [10.1, 1.358, 20.615], [2.469, 1.321, 22.948], [10.245, 4.817, 22.745], [2.398, 9.864, 17.365], [2.472, 8.322, 22.95], [4.995, 4.823, 22.76], [6.783, 8.216, 19.031], [10.2, 10.074, 24.697], [7.716, 1.318, 22.945], [5.55, 3.108, 17.422], [7.674, 10.019, 19.485], [7.422, 0.448, 15.782], [5.303, 0.219, 12.94], [10.005, 3.966, 16.38], [3.003, 4.043, 12.204], [1.368, 10.39, 12.418], [0.52, 8.188, 16.942], [9.415, 6.553, 20.815], [4.274, 8.49, 16.074], [1.624, 5.984, 13.313], [7.984, 2.834, 11.997], [7.992, 2.282, 16.725], [8.678, 6.08, 14.266], [4.074, 4.926, 19.059], [5.18, 5.09, 17.4], [3.573, 1.399, 19.036], [2.596, 6.563, 17.298], [2.863, 6.595, 19.337], [9.051, 4.726, 12.748], [4.822, 1.289, 17.385], [9.275, 8.639, 19.013], [9.118, 8.19, 12.606], [8.899, 6.534, 17.319], [6.131, 3.574, 14.86], [7.615, 1.127, 13.988]]}, "structure_after_r2SCAN": {"cell_angstrom": [10.5, 10.5, 30.0], "elements": "O O O O O Si Si O O O O O O O Si O O Si O O O Si Si Si Si O O Si O O O Si O Si O O O O O O O Si O O O Si O Si O O Si Si O O Si O Si O O Si Si O O O Si O Si O O Si O Si Hf Hf Hf Hf Hf O O O O Hf O O Hf O Hf Hf Hf O O O O Hf O Hf O O O O O O O O O O O O O O O Hf Hf O Hf O Hf O O O Hf O Hf O O O O Hf O Hf O Hf Hf Hf O O O O O O O O O Hf Mg Ba Ba O O Ba O Ba Mg O O O O Mg O O Mg Mg Mg O Ba O Ba O", "tags": "111011110011111000011110100010110000011011011000010000010010110001100001212121212122212122111222111222212211211212212212111122111111212212212211111111111111111111111111", "positions_angstrom": [[1.417, 7.578, 12.371], [2.774, 9.332, 10.649], [2.086, 4.406, 9.95], [6.349, 4.383, 5.714], [6.769, 9.104, 9.024], [2.792, 5.03, 16.171], [1.62, 3.791, 11.373], [5.251, 5.012, 11.181], [3.03, 7.819, 6.067], [0.044, 4.913, 8.445], [7.634, 0.946, 10.062], [9.515, 3.029, 13.875], [3.498, 8.926, 13.268], [7.926, 5.622, 11.379], [2.309, 8.93, 12.206], [4.617, 9.996, 6.235], [5.6, 1.878, 5.721], [1.66, 4.864, 8.501], [2.139, 3.711, 7.469], [2.317, 3.723, 17.116], [7.172, 9.365, 11.664], [7.866, 2.53, 10.378], [2.627, 9.741, 9.082], [7.954, 4.515, 5.979], [6.698, 5.251, 10.414], [3.749, 8.804, 8.416], [10.024, 2.492, 7.4], [2.183, 3.877, 5.848], [6.868, 3.675, 9.838], [4.959, 3.397, 7.794], [0.332, 0.273, 9.879], [8.766, 1.861, 13.096], [3.728, 3.622, 5.418], [8.817, 10.15, 6.115], [9.662, 0.844, 5.383], [1.021, 2.878, 5.253], [1.15, 9.013, 8.413], [5.194, 2.728, 12.684], [6.507, 6.412, 9.266], [2.187, 6.271, 7.906], [0.541, 4.724, 12.101], [4.521, 3.59, 11.545], [5.723, 0.973, 8.193], [9.103, 8.984, 9.964], [3.161, 0.833, 8.744], [6.803, 7.678, 8.266], [1.872, 5.429, 5.439], [10.202, 9.527, 8.897], [5.679, 7.827, 7.097], [4.363, 2.576, 10.225], [5.149, 3.364, 6.166], [10.038, 2.383, 5.772], [9.385, 9.998, 7.616], [8.171, 4.303, 7.594], [5.798, 0.552, 6.611], [1.3, 2.213, 11.348], [9.48, 3.697, 8.342], [8.848, 3.365, 5.232], [9.627, 0.858, 12.159], [4.233, 8.568, 6.902], [7.614, 9.794, 10.216], [9.3, 3.001, 9.778], [7.244, 10.468, 6.232], [8.555, 5.945, 5.462], [9.135, 7.288, 6.181], [4.244, 4.712, 15.588], [4.48, 1.97, 8.722], [8.223, 7.359, 7.54], [0.26, 7.228, 6.359], [1.817, 6.752, 6.395], [8.934, 8.699, 5.38], [0.555, 0.778, 11.407], [1.29, 1.102, 24.121], [5.622, 4.631, 20.428], [3.885, 2.852, 23.036], [10.696, 8.306, 20.392], [9.133, 6.352, 23.013], [4.048, 2.896, 20.853], [2.769, 4.601, 22.741], [6.505, 0.71, 18.574], [8.014, 4.603, 22.729], [2.897, 3.236, 19.058], [5.256, 2.856, 24.51], [7.698, 9.847, 24.546], [6.55, 1.101, 24.133], [1.225, 10.137, 20.156], [3.886, 6.354, 23.034], [7.542, 2.685, 18.312], [9.131, 9.852, 23.012], [2.442, 2.85, 24.558], [9.334, 4.292, 18.795], [1.872, 4.905, 19.755], [4.352, 8.172, 18.854], [6.55, 4.602, 24.13], [10.5, 2.852, 24.488], [1.295, 4.6, 24.123], [8.381, 8.889, 15.405], [6.835, 6.292, 20.664], [1.763, 7.826, 19.333], [5.295, 1.108, 22.551], [5.296, 8.102, 22.55], [7.699, 6.352, 24.544], [2.441, 6.353, 24.55], [4.078, 9.888, 20.881], [8.015, 8.102, 22.726], [10.542, 1.106, 22.532], [9.031, 1.057, 18.935], [9.398, 2.834, 21.007], [10.543, 8.106, 22.533], [6.547, 2.76, 20.257], [9.272, 9.84, 20.919], [6.552, 8.1, 24.128], [8.247, 6.275, 19.025], [7.698, 2.853, 24.546], [1.294, 8.103, 24.121], [4.239, 6.381, 20.907], [3.884, 9.855, 23.033], [5.254, 9.855, 24.505], [6.297, 6.347, 16.141], [2.44, 9.853, 24.554], [2.92, 9.622, 19.096], [1.669, 5.378, 15.02], [5.324, 1.093, 20.379], [6.595, 9.849, 20.723], [10.501, 6.353, 24.488], [5.254, 6.354, 24.51], [1.111, 2.519, 19.665], [5.582, 7.988, 20.43], [5.642, 0.104, 15.686], [8.035, 6.968, 15.65], [6.902, 4.813, 18.619], [10.568, 4.373, 20.337], [9.132, 2.853, 23.013], [10.368, 1.15, 20.4], [2.767, 1.105, 22.738], [10.543, 4.601, 22.535], [2.579, 9.679, 17.194], [2.77, 8.106, 22.74], [5.293, 4.607, 22.55], [7.043, 8.014, 18.832], [10.498, 9.858, 24.487], [8.014, 1.102, 22.735], [5.828, 2.939, 17.217], [7.942, 9.817, 19.276], [7.613, 0.293, 15.656], [5.338, 0.183, 12.951], [10.266, 3.788, 16.222], [3.033, 4.07, 12.171], [1.289, 10.23, 12.409], [0.748, 8.0, 16.755], [9.685, 6.34, 20.613], [4.45, 8.304, 15.934], [1.82, 5.827, 13.156], [7.976, 2.808, 11.974], [8.267, 2.113, 16.556], [8.752, 5.936, 14.139], [4.326, 4.722, 18.872], [5.41, 4.908, 17.236], [3.834, 1.197, 18.835], [2.823, 6.364, 17.121], [3.113, 6.385, 19.149], [9.124, 4.622, 12.638], [5.069, 1.142, 17.194], [9.54, 8.43, 18.809], [9.192, 8.006, 12.478], [9.117, 6.333, 17.131], [6.424, 3.558, 14.698], [7.672, 1.055, 13.897]]}, "run_times": ["melt and quench of 2 cells with the learned potential PET-MAD, 64 runs (168 atoms): 2,081 to 5,093 s each on 4 vCPUs (AMD EPYC, Intel Xeon).", "r²SCAN relaxation, 127 runs (168 atoms): 87 to 958 s each on 16 vCPUs (AMD EPYC, Intel Xeon).", "HSE06 single point, 4 runs (168 atoms): 447 to 773 s each on 16 vCPUs (AMD EPYC, Intel Xeon)."]}